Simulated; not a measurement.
{"material": "amorphous SiO₂/largely crystalline HfO₂ with an oxide layer of 50% La and 50% Lu", "family": "dipole layers between amorphous silica and largely crystalline hafnia", "design": {"dopant": "La", "codopant": "Lu", "share": 50}, "added_cations_1e14_per_cm2": {"La": 3.63, "Lu": 3.63}, "method": "Learned potentials made this structure. NEP89 quenched the two films, and PET-MAD relaxed them, and then, with every mass set to 25 u, melted the middle of the stack at 5000 K, held it at 3200 K for 4.5 ps, cooled it to 1400 K in 9 ps and then to 100 K, and relaxed it. r²SCAN at 500 eV (PAW, Γ point, dipole correction) then relaxed it for up to 12 steps, towards 0.12 eV/Å. Atoms tagged 0 stayed where the potentials put them, and those tagged 2 moved as one body. The undoped stacks' and crystalline oxides' values were calculated beforehand in the DFT code, with the same PAW files. A threshold shift is the vacuum step of a blank, which is the same stack with a layer of HfO₂, less this stack's.", "check_against_measurements": "This method missed its check: for six elements, differences between mean shifts were 0.32 V off, where 0.25 was allowed and predicting no change gives 0.44. That supports a large change's direction, and not its size. The other quantities are unchecked. No measured shift was compared for Lu.", "limits": "There is no silicon channel, gate metal or fixed charge, and the layer was put at the interface by hand. The potentials have no explicit long-range electrostatics. PET-MAD's energies favour large dipoles more than r²SCAN's do, so it probably exaggerates differences between layers. The slab's free faces can set its gap. The melt's height is fixed by an assumed volume for each oxide, which the added thickness mostly repeats.", "note": "This is one small glass. Its step scatters from glass to glass by 0.6 to 1.2 V, depending on the layer, so only the mean of many is a prediction. A state's shares are as the DFT code divides it among the atoms, and another division would give other shares.", "zero_of_the_shifts": "The blank only adds HfO₂ to HfO₂, which should shift nothing, yet its vacuum step lies 0.26 ± 0.05 V from that of the stack with no layer, for an unknown cause. So the zero of these shifts is unsure by about that much, and those from the blank were mostly more negative than the measured ones.", "threshold_shift_of_all_cells_V": {"mean": -0.413, "standard_error": 0.068, "cells": 128, "mean_from_the_stack_with_no_layer": -0.148}, "r2SCAN": {"vacuum_step_hafnia_less_silica_eV": -0.036, "slab_gap_eV": 3.804, "highest_filled_state_shares": {"O": 0.95, "Si": 0.0, "Hf": 0.05, "La": 0.0, "Lu": 0.0}, "lowest_empty_state_shares": {"O": 0.55, "Si": 0.05, "Hf": 0.2, "La": 0.14, "Lu": 0.07}, "threshold_shift_V": -0.962, "largest_force_left_eV_per_angstrom": 0.078, "dopants": {"La": {"effective_coordination_number": 5.42, "oxygen_bond_angstrom": 2.423, "share_of_its_oxygens_on_Si": 0.52, "share_of_its_oxygens_on_Hf": 0.52}, "Lu": {"effective_coordination_number": 5.14, "oxygen_bond_angstrom": 2.198, "share_of_its_oxygens_on_Si": 0.27, "share_of_its_oxygens_on_Hf": 0.77}}, "Si_O_Si_bridges": 43, "oxygens_on_one_Si": 11, "O_O_bonds": 0}, "structure_from_the_learned_potentials": {"cell_angstrom": [10.5, 10.5, 30.0], "elements": "O O Si Si Si Si O Si O O O Si O O O O O O O O Si Si Si Si O O O O O O O Si O O O O O O Si O Si O O O Si Si Si Si O O Si Si Si O O O Si O O O O O O Si Si Si O O O O O O Hf O O O Hf O Hf O O Hf Hf O Hf O O O O Hf O Hf Hf O O O O O O O O O O O O O O O O Hf O O Hf Hf O Hf O O O O Hf Hf Hf O Hf Hf Hf Hf O O O O O O Hf O O O O Hf Hf O O Hf O O La O O O O Lu O Lu O O Lu Lu O O La La La O", "tags": "01000011111001110101001001000010001001101101101111101111101100010011000011211122222122212221112211222121211111121222211212121221121122211211212111111111111111111111", "positions_angstrom": [[1.488, 1.186, 7.278], [3.696, 1.428, 10.312], [5.208, 3.607, 6.622], [2.001, 6.512, 8.843], [0.108, 1.765, 7.973], [2.524, 10.424, 7.052], [10.461, 6.237, 11.732], [7.962, 0.912, 12.298], [3.399, 3.353, 12.055], [3.674, 0.922, 13.048], [7.048, 2.322, 12.207], [10.142, 4.735, 8.273], [2.964, 9.984, 8.571], [9.796, 8.288, 10.297], [4.75, 9.543, 10.488], [8.052, 0.871, 13.984], [0.076, 7.246, 5.479], [7.243, 5.969, 16.698], [6.92, 10.474, 6.491], [5.194, 8.305, 12.764], [5.449, 0.636, 6.825], [6.545, 5.991, 6.764], [4.264, 4.782, 11.95], [3.738, 6.014, 6.487], [5.057, 3.62, 8.239], [6.751, 3.911, 10.192], [7.717, 6.801, 6.008], [5.443, 2.107, 6.146], [2.614, 6.814, 5.655], [1.752, 9.341, 6.121], [1.876, 7.246, 10.28], [5.653, 4.68, 9.302], [9.348, 0.839, 7.464], [1.266, 7.563, 7.847], [6.468, 0.019, 12.309], [9.539, 5.99, 7.452], [3.376, 6.123, 8.072], [3.563, 9.286, 14.692], [9.75, 4.882, 11.196], [9.103, 8.836, 6.594], [5.882, 9.186, 11.598], [0.128, 1.799, 9.632], [10.342, 3.314, 7.492], [8.592, 0.026, 11.039], [7.028, 3.864, 11.771], [9.23, 7.217, 6.408], [3.166, 1.774, 11.794], [1.436, 7.575, 16.093], [4.525, 5.174, 10.38], [9.284, 4.646, 9.662], [0.202, 2.12, 11.229], [4.172, 0.146, 9.45], [4.963, 8.561, 14.352], [8.426, 4.619, 12.105], [5.258, 7.243, 15.232], [9.513, 1.803, 12.289], [0.565, 7.702, 11.186], [7.96, 9.428, 8.688], [1.548, 1.419, 11.833], [7.131, 8.378, 10.92], [6.523, 4.466, 6.196], [3.907, 4.44, 6.059], [3.986, 0.092, 6.305], [8.404, 9.135, 10.22], [1.427, 7.761, 6.23], [8.323, 10.082, 7.262], [3.371, 5.718, 12.839], [0.396, 3.739, 11.527], [5.176, 6.732, 6.297], [1.083, 5.178, 8.883], [6.45, 5.825, 8.415], [5.37, 0.556, 8.444], [7.965, 2.164, 20.48], [2.653, 7.665, 17.178], [7.528, 4.168, 22.699], [1.412, 3.984, 18.257], [6.919, 9.729, 19.284], [0.987, 6.958, 19.535], [7.529, 7.949, 24.078], [0.533, 6.702, 22.496], [4.028, 4.174, 22.708], [5.779, 5.285, 22.982], [4.027, 7.952, 24.084], [6.021, 8.681, 17.848], [5.779, 0.041, 22.99], [0.528, 4.173, 22.708], [9.278, 1.403, 24.471], [5.77, 2.449, 20.231], [2.277, 1.408, 24.478], [4.028, 2.704, 24.102], [5.778, 1.405, 24.468], [9.901, 7.773, 18.488], [8.336, 4.427, 16.973], [2.268, 5.113, 20.829], [2.278, 9.1, 24.515], [2.278, 3.853, 24.521], [5.926, 5.312, 20.835], [9.906, 2.88, 20.073], [9.275, 3.848, 24.52], [0.531, 9.427, 22.698], [4.021, 1.455, 22.515], [5.894, 10.218, 20.904], [2.277, 6.658, 24.461], [1.794, 0.924, 17.381], [7.527, 1.45, 22.513], [7.606, 1.091, 18.808], [9.234, 5.29, 20.93], [9.59, 3.985, 15.34], [0.234, 9.682, 18.735], [5.968, 2.322, 18.021], [8.042, 7.828, 19.512], [4.016, 6.703, 22.498], [7.65, 5.829, 19.982], [0.53, 7.95, 24.083], [5.78, 9.096, 24.51], [2.278, 0.046, 22.996], [7.528, 9.423, 22.692], [7.464, 3.895, 18.87], [3.581, 9.052, 19.605], [4.027, 9.428, 22.698], [0.074, 10.419, 16.836], [0.528, 2.703, 24.103], [4.091, 0.666, 20.379], [9.28, 6.653, 24.45], [0.451, 4.773, 19.785], [9.278, 5.284, 22.982], [2.278, 5.29, 22.987], [2.905, 7.275, 20.151], [3.13, 2.221, 19.492], [5.781, 3.85, 24.521], [9.038, 0.403, 20.828], [2.242, 0.176, 20.964], [5.776, 6.656, 24.449], [0.53, 1.455, 22.515], [7.528, 2.701, 24.099], [3.998, 6.17, 19.061], [8.904, 9.039, 17.06], [9.277, 9.094, 24.508], [4.505, 1.608, 16.509], [9.473, 2.052, 14.828], [9.28, 0.04, 22.991], [5.194, 0.462, 18.62], [7.527, 6.697, 22.494], [2.75, 2.72, 17.425], [2.83, 3.912, 15.751], [1.992, 6.588, 14.968], [3.808, 9.717, 17.243], [6.076, 9.595, 15.024], [7.026, 2.926, 16.348], [0.638, 1.056, 14.693], [4.548, 3.802, 17.994], [4.216, 4.162, 20.151], [1.085, 9.11, 15.576], [7.159, 8.068, 16.264], [9.351, 5.606, 18.497], [0.093, 7.032, 16.766], [0.487, 0.951, 20.17], [1.854, 10.083, 13.671], [9.353, 1.428, 16.65], [1.008, 8.698, 12.336], [5.66, 1.377, 14.496], [4.102, 5.797, 16.669], [1.656, 4.693, 13.94], [5.76, 4.485, 12.583]]}, "structure_after_r2SCAN": {"cell_angstrom": [10.5, 10.5, 30.0], "elements": "O O Si Si Si Si O Si O O O Si O O O O O O O O Si Si Si Si O O O O O O O Si O O O O O O Si O Si O O O Si Si Si Si O O Si Si Si O O O Si O O O O O O Si Si Si O O O O O O Hf O O O Hf O Hf O O Hf Hf O Hf O O O O Hf O Hf Hf O O O O O O O O O O O O O O O O Hf O O Hf Hf O Hf O O O O Hf Hf Hf O Hf Hf Hf Hf O O O O O O Hf O O O O Hf Hf O O Hf O O La O O O O Lu O Lu O O Lu Lu O O La La La O", "tags": "01000011111001110101001001000010001001101101101111101111101100010011000011211122222122212221112211222121211111121222211212121221121122211211212111111111111111111111", "positions_angstrom": [[1.488, 1.186, 7.278], [3.678, 1.416, 10.284], [5.208, 3.607, 6.622], [2.001, 6.512, 8.843], [0.108, 1.765, 7.973], [2.524, 10.424, 7.052], [10.404, 6.214, 11.685], [8.011, 0.825, 12.226], [3.481, 3.26, 12.047], [3.665, 0.778, 12.971], [7.038, 2.226, 12.177], [10.142, 4.735, 8.273], [2.964, 9.984, 8.571], [9.828, 8.197, 10.17], [4.745, 9.489, 10.433], [8.108, 0.644, 13.874], [0.076, 7.246, 5.479], [7.441, 5.583, 16.444], [6.92, 10.474, 6.491], [5.292, 8.086, 12.608], [5.449, 0.636, 6.825], [6.545, 5.991, 6.764], [4.276, 4.736, 11.948], [3.738, 6.014, 6.487], [5.057, 3.62, 8.239], [6.738, 3.871, 10.182], [7.717, 6.801, 6.008], [5.443, 2.107, 6.146], [2.614, 6.814, 5.655], [1.752, 9.341, 6.121], [1.898, 7.217, 10.283], [5.653, 4.68, 9.302], [9.348, 0.839, 7.464], [1.266, 7.563, 7.847], [6.49, -0.088, 12.178], [9.539, 5.99, 7.452], [3.376, 6.123, 8.072], [3.713, 9.059, 14.53], [9.724, 4.845, 11.179], [9.103, 8.836, 6.594], [5.912, 9.066, 11.485], [0.157, 1.764, 9.608], [10.342, 3.314, 7.492], [8.675, -0.105, 11.029], [7.021, 3.782, 11.764], [9.23, 7.217, 6.408], [3.166, 1.709, 11.778], [1.49, 7.229, 15.966], [4.527, 5.16, 10.379], [9.263, 4.631, 9.639], [0.198, 2.101, 11.196], [4.172, 0.146, 9.45], [5.084, 8.273, 14.208], [8.415, 4.552, 12.091], [5.325, 6.945, 15.092], [9.473, 1.787, 12.17], [0.55, 7.638, 11.134], [7.96, 9.428, 8.688], [1.542, 1.444, 11.843], [7.164, 8.263, 10.812], [6.523, 4.466, 6.196], [3.907, 4.44, 6.059], [3.986, 0.092, 6.305], [8.446, 9.046, 10.176], [1.427, 7.761, 6.23], [8.323, 10.082, 7.262], [3.315, 5.607, 12.817], [0.398, 3.72, 11.464], [5.176, 6.732, 6.297], [1.083, 5.178, 8.883], [6.45, 5.825, 8.415], [5.37, 0.556, 8.444], [8.332, 1.651, 20.295], [2.736, 7.276, 17.011], [7.873, 3.577, 22.472], [1.725, 3.598, 18.022], [7.264, 9.252, 18.948], [1.248, 6.517, 19.396], [7.874, 7.358, 23.851], [0.879, 6.111, 22.27], [4.374, 3.583, 22.482], [6.124, 4.694, 22.756], [4.372, 7.361, 23.857], [6.214, 8.115, 17.679], [6.124, -0.551, 22.764], [0.874, 3.582, 22.482], [9.623, 0.812, 24.244], [6.008, 1.974, 20.005], [2.623, 0.817, 24.251], [4.373, 2.113, 23.875], [6.124, 0.814, 24.242], [10.137, 7.431, 18.485], [8.596, 4.15, 16.895], [2.561, 4.585, 20.614], [2.624, 8.509, 24.288], [2.624, 3.261, 24.295], [6.198, 4.803, 20.642], [10.243, 2.412, 19.862], [9.62, 3.257, 24.293], [0.876, 8.836, 22.472], [4.366, 0.864, 22.288], [6.266, 9.733, 20.66], [2.622, 6.067, 24.235], [2.076, 0.478, 17.109], [7.872, 0.859, 22.286], [7.89, 0.701, 18.631], [9.552, 4.737, 20.732], [9.848, 3.67, 15.266], [0.598, 9.253, 18.563], [6.287, 1.887, 17.853], [8.308, 7.384, 19.493], [4.362, 6.112, 22.271], [7.935, 5.407, 19.934], [0.876, 7.359, 23.856], [6.126, 8.505, 24.283], [2.624, -0.545, 22.769], [7.874, 8.832, 22.465], [7.718, 3.483, 18.671], [3.902, 8.547, 19.396], [4.372, 8.836, 22.472], [0.298, 10.077, 16.723], [0.874, 2.112, 23.876], [4.468, 0.192, 20.165], [9.625, 6.062, 24.223], [0.764, 4.331, 19.581], [9.624, 4.693, 22.755], [2.623, 4.699, 22.76], [3.189, 6.825, 19.999], [3.403, 1.715, 19.251], [6.127, 3.259, 24.294], [9.413, -0.088, 20.594], [2.619, -0.347, 20.75], [6.122, 6.065, 24.222], [0.875, 0.864, 22.289], [7.874, 2.11, 23.872], [4.219, 5.72, 18.861], [8.849, 8.83, 17.269], [9.622, 8.502, 24.281], [4.759, 1.197, 16.381], [9.372, 1.755, 15.036], [9.625, -0.551, 22.765], [5.551, -0.015, 18.375], [7.872, 6.106, 22.268], [3.032, 2.267, 17.225], [3.091, 3.439, 15.52], [1.918, 6.104, 14.941], [4.069, 9.238, 17.077], [6.245, 9.249, 14.883], [7.442, 2.428, 16.117], [0.494, 0.657, 14.657], [4.837, 3.378, 17.766], [4.493, 3.693, 19.916], [1.201, 8.74, 15.379], [7.36, 7.678, 16.07], [9.605, 5.239, 18.349], [0.066, 6.894, 16.637], [0.884, 0.522, 20.001], [1.9, 9.893, 13.633], [9.713, 1.179, 16.851], [0.949, 8.662, 12.266], [5.712, 1.069, 14.341], [4.207, 5.392, 16.494], [1.68, 4.25, 13.88], [5.776, 4.444, 12.573]]}, "run_times": ["melt and quench of 2 cells with the learned potential PET-MAD, 64 runs (164 atoms): 2,017 to 5,329 s each on 4 vCPUs (AMD EPYC, Intel Xeon).", "r²SCAN relaxation, 128 runs (164 atoms): 129 to 757 s each on 16 vCPUs (AMD EPYC, Intel Xeon).", "HSE06 single point, 4 runs (164 atoms): 446 to 732 s each on 16 vCPUs (AMD EPYC, Intel Xeon)."]}